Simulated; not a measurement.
{"material": "amorphous SiO₂/largely crystalline HfO₂ with an oxide layer of 75% Dy and 25% Zr", "family": "dipole layers between amorphous silica and largely crystalline hafnia", "design": {"dopant": "Dy", "codopant": "Zr", "share": 25}, "added_cations_1e14_per_cm2": {"Dy": 5.44, "Zr": 1.81}, "method": "Learned potentials made this structure. NEP89 quenched the two films, and PET-MAD relaxed them, and then, with every mass set to 25 u, melted the middle of the stack at 5000 K, held it at 3200 K for 4.5 ps, cooled it to 1400 K in 9 ps and then to 100 K, and relaxed it. r²SCAN in our DFT code at 500 eV (PAW, Γ point, dipole correction) then relaxed it for up to 12 steps, towards 0.12 eV/Å. Atoms tagged 0 stayed where the potentials put them, and those tagged 2 moved as one body. The undoped stacks' and crystalline oxides' values were calculated beforehand in our DFT code, with the same PAW files. A threshold shift is the vacuum step of a blank, which is the same stack with a layer of HfO₂, less this stack's. The learned potential is poor for open 4f shells, so it melted Y in place of Dy, and only the DFT relaxation tells the two apart. There Dy is trivalent, with its 4f electrons held in the core, so their levels are left out of the gap.", "check_against_measurements": "This method missed its check: for six elements, differences between mean shifts were 0.32 V off, where 0.25 was allowed and predicting no change gives 0.44. That supports a large change's direction, and not its size. The other quantities are unchecked. Measured with Dy alone, in other stacks: about −0.25 V from a 1 nm cap, of which an unknown share reached the interface (Van Elshocht et al., Journal of Vacuum Science and Technology B 27, 209, 2009). No measured shift was compared for Zr.", "limits": "There is no silicon channel, gate metal or fixed charge, and the layer was put at the interface by hand. The potentials have no explicit long-range electrostatics. PET-MAD's energies favour large dipoles more than r²SCAN's do, so it probably exaggerates differences between layers. The slab's free faces can set its gap. The melt's height is fixed by an assumed volume for each oxide, which the added thickness mostly repeats.", "note": "This is one small glass. Its step scatters from glass to glass by 0.6 to 1.2 V, depending on the layer, so only the mean of many is a prediction. A state's shares are as our DFT code divides it among the atoms, and another division would give other shares.", "caution": "Some of these results are doubtful; see the notes after them.", "zero_of_the_shifts": "The blank only adds HfO₂ to HfO₂, which should shift nothing, yet its vacuum step lies 0.26 ± 0.05 V from that of the stack with no layer, for an unknown cause. So the zero of these shifts is unsure by about that much, and those from the blank were mostly more negative than the measured ones.", "threshold_shift_of_all_cells_V": {"mean": -0.361, "standard_error": 0.074, "cells": 127, "mean_from_the_stack_with_no_layer": -0.1}, "r2SCAN": {"vacuum_step_hafnia_less_silica_eV": -1.439, "slab_gap_eV": 3.778, "highest_filled_state_shares": {"O": 0.94, "Si": 0.01, "Hf": 0.0, "Dy": 0.04, "Zr": 0.0}, "lowest_empty_state_shares": {"O": 0.34, "Si": 0.0, "Hf": 0.24, "Dy": 0.01, "Zr": 0.41}, "threshold_shift_V": 0.088, "largest_force_left_eV_per_angstrom": 0.467, "dopants": {"Dy": {"effective_coordination_number": 5.27, "oxygen_bond_angstrom": 2.244, "share_of_its_oxygens_on_Si": 0.33, "share_of_its_oxygens_on_Hf": 0.54}, "Zr": {"effective_coordination_number": 5.5, "oxygen_bond_angstrom": 2.098, "share_of_its_oxygens_on_Si": 0.0, "share_of_its_oxygens_on_Hf": 0.92}}, "Si_O_Si_bridges": 44, "oxygens_on_one_Si": 8, "O_O_bonds": 0}, "structure_from_the_learned_potentials": {"cell_angstrom": [10.5, 10.5, 29.0], "elements": "O O O O Si O O Si O Si O Si O O O O O Si Si O O Si Si Si O Si O O O Si O O O Si Si O O O Si O Si O O Si O Si O O Si O O O O O Si O O O O O O Si O Si Si O O O Si O O Si O O Hf O O O O O Hf O Hf Hf O O O Hf Hf O Hf Hf O O Hf Hf O O O O O O O O O Hf O O Hf Hf O O O O O O O Hf O O O Hf Hf Hf O Hf Hf O O O Hf O O O Hf O O O Hf O Hf O Hf O Dy Zr O O O O Zr O Dy Dy Dy Dy O O O O O O Dy O O", "tags": "111010101100111010101010011111110101000001110000000000011001110011110001112212122212112122222111111122121221212212112121112111222212211221112122111111111111111111111", "positions_angstrom": [[2.948, 5.699, 11.496], [7.668, 8.097, 9.76], [0.327, 4.236, 9.989], [5.884, 2.443, 5.483], [0.124, 2.916, 10.928], [0.564, 1.267, 5.398], [6.575, 1.886, 12.227], [8.22, 1.629, 8.283], [1.195, 6.535, 9.146], [4.16, 5.268, 10.444], [4.979, 0.571, 7.248], [3.121, 4.092, 7.666], [8.207, 0.047, 11.58], [0.694, 9.028, 9.942], [8.646, 8.184, 12.31], [8.508, 2.124, 5.243], [0.131, 9.951, 12.348], [9.2, 8.319, 5.86], [1.574, 8.078, 8.951], [8.0, 7.351, 5.254], [5.858, 0.547, 10.12], [5.835, 0.018, 8.501], [9.061, 9.689, 12.649], [1.862, 1.843, 8.76], [3.276, 1.653, 5.614], [4.456, 7.792, 9.002], [8.037, 1.988, 9.842], [3.384, 4.848, 9.064], [7.405, 6.116, 11.538], [1.759, 6.536, 12.168], [9.104, 6.081, 9.212], [2.114, 8.18, 12.112], [7.012, 6.582, 7.531], [7.392, 7.678, 11.359], [3.934, 6.487, 6.153], [3.064, 8.464, 9.495], [9.583, 1.3, 7.48], [5.411, 6.386, 5.458], [4.66, 1.943, 6.433], [0.157, 7.94, 5.211], [6.974, 6.236, 5.93], [2.455, 0.045, 11.424], [3.077, 1.916, 9.849], [0.008, 5.795, 9.964], [1.915, 0.639, 7.668], [9.534, 1.0, 5.876], [1.792, 3.168, 7.798], [2.84, 7.321, 5.293], [8.152, 7.243, 8.491], [7.395, 0.229, 8.095], [2.162, 9.77, 5.408], [4.149, 7.168, 7.594], [7.429, 4.682, 5.612], [3.195, 5.057, 6.378], [1.643, 8.293, 5.79], [3.92, 1.674, 12.479], [4.918, 6.691, 10.052], [9.048, 9.944, 5.609], [7.467, 2.858, 7.525], [6.075, 8.496, 11.831], [5.189, 4.234, 11.026], [7.215, 1.142, 10.973], [4.41, 3.12, 7.522], [1.981, 0.748, 6.023], [2.707, 1.715, 11.45], [0.514, 1.765, 9.733], [5.457, 8.995, 8.708], [1.464, 2.636, 11.895], [7.337, 3.072, 5.917], [9.196, 7.953, 7.463], [1.437, 8.235, 7.387], [1.288, 9.416, 11.403], [7.382, 0.454, 19.368], [1.96, 6.524, 16.683], [2.17, 0.532, 23.361], [0.418, 6.93, 23.785], [2.111, 8.966, 17.98], [2.174, 9.778, 21.777], [2.671, 6.458, 18.988], [5.671, 9.786, 21.774], [9.17, 0.533, 23.359], [5.671, 7.259, 21.974], [0.73, 7.423, 18.231], [5.67, 0.535, 23.358], [5.393, 6.349, 18.829], [2.139, 0.967, 17.95], [5.67, 2.009, 21.968], [5.857, 4.567, 19.719], [7.422, 8.372, 22.257], [7.421, 4.49, 23.73], [5.67, 5.785, 23.362], [0.422, 3.118, 22.259], [3.922, 4.489, 23.734], [0.352, 3.365, 20.157], [0.455, 2.07, 18.512], [1.994, 4.754, 19.695], [9.188, 8.32, 18.213], [1.857, 3.558, 18.095], [5.333, 10.201, 14.218], [3.892, 3.835, 19.967], [0.421, 4.488, 23.73], [9.171, 7.254, 21.964], [7.589, 9.886, 16.527], [7.424, 6.932, 23.784], [7.299, 8.562, 20.038], [7.422, 3.122, 22.256], [2.171, 7.251, 21.971], [3.632, 8.337, 15.778], [3.92, 8.37, 22.261], [9.015, 4.539, 19.519], [7.421, 9.74, 23.732], [0.419, 9.738, 23.728], [7.469, 3.316, 20.178], [2.171, 2.001, 21.97], [0.152, 5.791, 19.248], [4.009, 0.882, 19.672], [3.919, 6.931, 23.789], [7.322, 7.11, 18.475], [9.172, 2.004, 21.97], [1.281, 9.816, 15.385], [3.93, 8.803, 20.135], [2.897, 10.314, 16.458], [3.92, 3.121, 22.259], [1.682, 7.698, 15.157], [8.068, 5.431, 17.676], [2.263, 10.074, 19.686], [2.17, 5.781, 23.363], [5.67, 4.537, 21.776], [3.92, 1.681, 23.785], [3.922, 9.739, 23.734], [3.952, 6.67, 17.338], [7.42, 1.682, 23.783], [9.168, 9.782, 21.774], [9.743, 0.523, 17.566], [5.47, 10.073, 19.677], [9.172, 4.531, 21.773], [0.421, 1.679, 23.788], [6.704, 2.371, 15.852], [9.574, 9.623, 16.076], [0.551, 8.561, 20.049], [9.17, 5.784, 23.357], [3.763, 1.509, 15.88], [0.422, 8.367, 22.256], [2.173, 4.53, 21.778], [5.357, 2.118, 14.152], [5.864, 9.204, 15.886], [1.657, 6.342, 13.762], [4.316, 4.901, 16.665], [7.55, 5.877, 20.061], [6.108, 7.296, 16.606], [9.134, 9.839, 19.606], [6.222, 4.199, 14.034], [7.159, 4.139, 12.032], [3.836, 2.675, 17.782], [4.698, 9.983, 12.111], [6.47, 4.582, 16.124], [0.289, 6.338, 11.495], [9.298, 3.08, 11.777], [9.287, 3.089, 18.06], [4.964, 9.921, 17.546], [8.955, 9.984, 14.238], [5.925, 3.315, 18.136], [7.619, 1.726, 17.61], [10.402, 7.794, 16.149], [0.383, 0.614, 19.906]]}, "structure_after_r2SCAN": {"cell_angstrom": [10.5, 10.5, 29.0], "elements": "O O O O Si O O Si O Si O Si O O O O O Si Si O O Si Si Si O Si O O O Si O O O Si Si O O O Si O Si O O Si O Si O O Si O O O O O Si O O O O O O Si O Si Si O O O Si O O Si O O Hf O O O O O Hf O Hf Hf O O O Hf Hf O Hf Hf O O Hf Hf O O O O O O O O O Hf O O Hf Hf O O O O O O O Hf O O O Hf Hf Hf O Hf Hf O O O Hf O O O Hf O O O Hf O Hf O Hf O Dy Zr O O O O Zr O Dy Dy Dy Dy O O O O O O Dy O O", "tags": "111010101100111010101010011111110101000001110000000000011001110011110001112212122212112122222111111122121221212212112121112111222212211221112122111111111111111111111", "positions_angstrom": [[2.935, 5.773, 11.449], [7.67, 8.08, 9.773], [0.259, 4.172, 9.935], [5.884, 2.443, 5.483], [0.104, 2.871, 10.91], [0.564, 1.267, 5.398], [6.565, 1.829, 12.194], [8.22, 1.629, 8.283], [1.135, 6.479, 9.073], [4.147, 5.273, 10.429], [4.979, 0.571, 7.248], [3.121, 4.092, 7.666], [8.184, 0.006, 11.404], [0.678, 8.96, 9.97], [8.642, 8.232, 12.337], [8.508, 2.124, 5.243], [0.062, 10.067, 12.296], [9.2, 8.319, 5.86], [1.546, 8.022, 8.95], [8.0, 7.351, 5.254], [5.849, 0.602, 10.077], [5.835, 0.018, 8.501], [8.998, 9.773, 12.591], [1.862, 1.843, 8.76], [3.276, 1.653, 5.614], [4.445, 7.766, 9.014], [8.013, 2.056, 9.816], [3.36, 4.849, 9.063], [7.446, 6.126, 11.597], [1.674, 6.461, 12.155], [9.056, 6.035, 9.178], [1.886, 8.152, 12.278], [7.012, 6.582, 7.531], [7.396, 7.681, 11.382], [3.934, 6.487, 6.153], [3.03, 8.35, 9.554], [9.583, 1.3, 7.48], [5.411, 6.386, 5.458], [4.66, 1.943, 6.433], [0.157, 7.94, 5.211], [6.974, 6.236, 5.93], [2.439, -0.003, 11.429], [3.072, 1.879, 9.846], [-0.036, 5.733, 9.904], [1.915, 0.639, 7.668], [9.534, 1.0, 5.876], [1.792, 3.168, 7.798], [2.84, 7.321, 5.293], [8.152, 7.243, 8.491], [7.395, 0.229, 8.095], [2.162, 9.77, 5.408], [4.149, 7.168, 7.594], [7.429, 4.682, 5.612], [3.195, 5.057, 6.378], [1.643, 8.293, 5.79], [3.901, 1.683, 12.438], [4.963, 6.654, 10.023], [9.048, 9.944, 5.609], [7.467, 2.858, 7.525], [6.064, 8.475, 11.838], [5.163, 4.226, 11.006], [7.218, 1.168, 10.918], [4.41, 3.12, 7.522], [1.981, 0.748, 6.023], [2.676, 1.689, 11.442], [0.514, 1.721, 9.726], [5.402, 9.02, 8.775], [1.447, 2.628, 11.871], [7.337, 3.072, 5.917], [9.196, 7.953, 7.463], [1.437, 8.235, 7.387], [1.225, 9.411, 11.432], [7.298, 0.624, 19.141], [1.87, 6.679, 16.417], [2.123, 0.762, 23.071], [0.371, 7.161, 23.496], [2.13, 9.101, 17.726], [2.127, 10.009, 21.487], [2.669, 6.582, 18.703], [5.624, 10.016, 21.484], [9.122, 0.763, 23.069], [5.624, 7.489, 21.684], [0.751, 7.582, 17.987], [5.623, 0.766, 23.068], [5.362, 6.636, 18.466], [2.013, 1.09, 17.636], [5.623, 2.239, 21.678], [5.812, 4.929, 19.458], [7.374, 8.603, 21.967], [7.374, 4.72, 23.441], [5.623, 6.015, 23.072], [0.375, 3.348, 21.969], [3.875, 4.72, 23.444], [0.318, 3.55, 19.879], [0.397, 2.258, 18.231], [1.984, 4.896, 19.414], [9.286, 8.461, 18.065], [1.844, 3.675, 17.844], [5.353, 10.268, 14.023], [3.872, 4.02, 19.725], [0.373, 4.718, 23.441], [9.124, 7.484, 21.675], [7.543, 9.06, 16.382], [7.376, 7.163, 23.494], [7.222, 8.739, 19.673], [7.374, 3.353, 21.967], [2.123, 7.481, 21.681], [3.547, 8.41, 15.414], [3.872, 8.601, 21.971], [9.004, 4.845, 19.226], [7.374, 9.97, 23.442], [0.372, 9.968, 23.438], [7.441, 3.554, 19.837], [2.124, 2.231, 21.68], [0.172, 5.99, 19.046], [4.057, 1.021, 19.192], [3.871, 7.161, 23.499], [7.303, 7.393, 17.955], [9.125, 2.234, 21.68], [1.227, 9.918, 15.139], [3.846, 8.991, 19.888], [2.824, 10.396, 16.194], [3.873, 3.352, 21.969], [1.569, 7.797, 14.847], [8.067, 5.704, 17.302], [2.208, 10.258, 19.4], [2.123, 6.012, 23.073], [5.623, 4.767, 21.486], [3.873, 1.911, 23.495], [3.875, 9.97, 23.444], [3.863, 6.708, 16.978], [7.372, 1.913, 23.493], [9.121, 10.012, 21.484], [9.486, 0.646, 17.393], [5.45, 10.11, 19.33], [9.124, 4.761, 21.483], [0.373, 1.91, 23.499], [6.612, 2.412, 15.862], [9.404, 9.672, 15.958], [0.587, 8.788, 19.801], [9.123, 6.014, 23.067], [3.76, 1.565, 15.678], [0.374, 8.598, 21.966], [2.126, 4.76, 21.488], [5.362, 2.13, 14.117], [5.716, 9.039, 15.527], [1.558, 6.17, 13.721], [4.162, 4.912, 16.379], [7.536, 6.151, 19.666], [5.862, 7.08, 16.074], [9.097, 10.036, 19.321], [6.254, 4.162, 13.857], [7.167, 4.106, 11.917], [3.815, 2.803, 17.524], [4.761, 10.088, 11.953], [6.379, 4.791, 15.873], [0.237, 6.269, 11.428], [9.291, 3.003, 11.778], [9.321, 3.393, 17.767], [4.983, 9.781, 17.232], [8.781, 10.163, 14.146], [5.842, 3.72, 17.896], [7.493, 2.266, 17.77], [10.336, 7.921, 15.899], [0.327, 0.825, 19.641]]}, "notes_on_the_results": {"known_limit": "Where our DFT code holds a lanthanide's 4f shell in the core, it uses pslibrary's PAW files with an added f projector. That projector was set by agreement with VASP, so a repeat in VASP isn't wholly independent. "}, "run_times": ["melt and quench of 2 cells with the learned potential PET-MAD, 64 runs (165 atoms): 3,005 to 5,240 s each on 4 vCPUs (AMD EPYC).", "r²SCAN relaxation in our DFT code, 128 runs (165 atoms): 149 to 958 s each on 16 vCPUs (AMD EPYC, Intel Xeon).", "HSE06 single point in our DFT code, 4 runs (165 atoms): 611 to 1,019 s each on 16 vCPUs (AMD EPYC, Intel Xeon)."]}